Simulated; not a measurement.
{"formula": "BN", "space_group": "P6_3/mmc", "property": "point defect", "of": {"defect": "Si on B's site"}, "method": {"name": "r²SCAN+rVV10 supercell at one k-point, searched from several starting structures in PBEsol, corrected for its size, and set against HSE06's band edges", "program": "VASP 6.6.1, with our DFT code for the band edges and the permittivity, and pydefect 0.10.1 for the correction"}, "notes": ["Charges from +1 to −1 were calculated, in a supercell of 96 atoms whose images lie 10.0 Å apart. There, at one mean-value k-point, away from Γ, VASP relaxed nine defect structures with PBEsol, and then, with r²SCAN+rVV10, the best at each charge that the defect held. A relaxation stops, often at its first step in the second functional, once it is predicted to gain under 4 meV more in the first or 8 meV in the second, and that gain is counted. One that runs out of steps may have up to 50 meV left. The size correction (after Kumagai and Oba) uses a static permittivity of 3.0 to 6.3 by axis.", "The remaining notes are on the crystal's structure and ground state.", "A crystal with this formula and space group has been made, but this one began from another, predicted structure, and needn't have the same arrangement of atoms.", "The gap in r²SCAN+rVV10 is typically 20 to 30% too narrow, by our tests."], "caution": "Some of these results are doubtful; see the notes after them.", "values": {"host_band_gap_eV": 4.87, "stable_charges": [1, 0, -1], "transition_levels": [{"charges": "+1/0", "above_valence_band_eV": 2.47, "below_conduction_band_eV": 2.4}, {"charges": "0/-1", "above_valence_band_eV": 3.18, "below_conduction_band_eV": 1.69}], "formation_energy_with_fermi_level_at_valence_band_top_eV": {"+1": 0.35, "0": 2.83, "-1": 6.01}, "formation_energy_with_fermi_level_in_mid_gap_eV": 2.79, "growth_for_these_energies": {"favours_the_defect": "most", "chemical_potentials_from_elements_at_0_K_eV": {"Si": 0.0, "B": -0.47}, "in_equilibrium_with": ["elemental Si", "solid Si₃N₄ from the Materials Project"]}, "unpaired_electrons": {"+1": 0, "0": 1, "-1": 0}, "capture_of_a_carrier": {"charge_before": 0, "captures": "hole", "zero_phonon_line_eV": 2.47, "relaxation_energy_eV": 0.81, "mean_phonon_energy_meV": 91, "huang_rhys_factor": 8.9, "classical_barrier_to_nonradiative_capture_eV": 0.86, "emission_peak_if_radiative_eV": 1.67, "emission_width_at_300_K_eV": 0.66}}, "measured": ["Measured on BN (h-BN, P63/mmc): defect level below the conduction band 1.2 eV (film, for Si, donor, approximate, measured above 700 K, temperature-dependent resistivity)."], "structure": {"cell": {"a": 2.5, "c": 6.587}, "sites": [["B", "2b", 0, 0, 0.25], ["N", "2c", "1/3", "2/3", 0.25]], "relaxed_in": "r²SCAN+rVV10", "starting_structure": "a calculated one from the Alexandria database"}, "ground_state": {"method": "r²SCAN+rVV10", "program": "our DFT code", "energy_above_hull_meV_per_atom": 0, "magnetic_order": "none"}, "notes_on_the_results": {"notes": ["The perfect crystal gains by a distortion that a defect or a carrier set off in another calculation, so it is probably unstable at 0 K, and these numbers are for the undistorted form.", "Aligned by the mean electrostatic potential, HSE06's valence-band top lies 0.53 eV below r²SCAN+rVV10's, and its conduction-band bottom 0.19 eV above r²SCAN+rVV10's, whose gap is 4.16 eV with the supercell's settings. Unless it is said below, a deep level stays put while those edges move, so its depth changes by that edge's shift.", "At a charge of +1, it has 3 N at 1.62 Å, where B had 3 N at 1.44 Å, and lies 0.6 Å off the site. At a charge of 0, with one unpaired electron and 33% of the atoms' spin on one Si, it has 3 N at 1.67 Å, where B had 3 N at 1.44 Å, and lies 0.8 Å off the site. At a charge of −1, it has 3 N at 1.71 Å and 1 B at 2.03 Å, where B had 3 N at 1.44 Å, and lies 0.8 Å off the site.", "At a charge of 0 the defect can capture a hole from the valence-band top, which frees 2.47 eV. The atoms then move, by 1.5 amu^½ Å in mass-weighted distance, and give 0.81 eV to phonons, so the emission peaks at 1.67 eV. Of that relaxation, 0.09 eV is the correction for the cell's size, mostly for the ions' polarisation beyond it. The motion and its forces are only those within the cell. By the forces that set off that motion, the phonons' mean energy is 91 meV, and so the Huang–Rhys factor is 8.9. That makes the band 0.64 eV wide at half its height in the cold, and 0.66 eV at 300 K. The two states' parabolas cross 0.86 eV up, which is the classical barrier to capture without light. Any error in HSE06's gap passes into these energies. Stiff modes rule the phonons' mean energy, so the Huang–Rhys factor is a lower bound. In our tests in GaN, this method's emission peaks were 0.15 to 0.9 eV too low.", "N₂ is taken as no richer than at 1000 K and 1 bar, and all else is at 0 K. The supercell's shape and volume were held, and the strain around this Si reaches its images, so the formation energies may be too high or too low.", "Only the nearest neighbours are listed, so longer bonds may be left out. HSE06 often makes so wide a gap too narrow, by a few tenths of an eV or, in the widest, by over 2 eV, so levels may lie further from one edge or both than is given, and one just inside the true gap may be missed. The edges' error also passes into the formation energies of charged states, and of those with a shallow or localised carrier."], "on_the_method": {"known_error": "Twenty donors' levels were 0.15 eV from measured ones on average, but the seven deeper than 0.1 eV were 0.4 off and the worst 1.4; formation energies were 0.5 eV off for Schottky and Frenkel pairs, nearly all in halides, and a like calculation of neutral oxygen vacancies was 0.8 eV off."}}, "run_times": {"this_property": ["Our DFT code, r²SCAN single point, 2 runs (4 atoms): 3 s (324 k-points) and 4 s (1,350 k-points) on 4 vCPUs (AMD EPYC).", "Our DFT code, r²SCAN single point with band energies, 4 runs (4 atoms, 324 k-points): from 3 s (bands at 15 k-points) to 5 s (bands at 158 k-points) on 4 vCPUs (AMD EPYC), summing to 15 s.", "Our DFT code, HSE06 single point with band energies (4 atoms, 192 k-points, bands at 5 k-points): 9 s on 16 vCPUs (AMD EPYC).", "Our DFT code, r²SCAN single point with band energies (4 atoms, 720 k-points, bands at 4 k-points): 4 s on 4 vCPUs (AMD EPYC).", "Our DFT code, r²SCAN DFPT Γ-point phonons, permittivity and Born charges with their ground state (4 atoms, 324 k-points, further k-points of its own for the field's response): 11 s on 4 vCPUs (AMD EPYC).", "pydefect, finite-size charge corrections, 9 runs: 3 to 4 s each on 4 vCPUs (AMD EPYC), summing to 33 s.", "Its runs, timed or not, include those on the perfect crystal, and any on an element, but not those behind its hull of competing phases."]}}